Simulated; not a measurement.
{"step": "Ir(C2H4)2(Cp)* + O* → Ir(C2H4)2* + cyclo[CH(O)CHCHCHCH]*", "abbreviations": {"Cp": "cyclopentadienyl, C5H5"}, "face": "Ir(100)", "about": "Part of a network of reactions for the thermal atomic layer deposition of Ir on itself. The slab was cut from the crystal at rev-vdW-DF2's lattice (a = 3.859 Å), and is 7.7 Å thick, with its lowest 60% of atoms held. In rev-vdW-DF2 its surface energy is 22% above that of the lowest face that was tried, (111). In rev-vdW-DF2's tests of this slab with Cl, CO and an adatom, a finer k-mesh than the energies' moved an energy of adsorption by up to 0.009 eV (0.5%), a wider cell (where the site was the same) by 0.02 eV (0.9%), and more held layers by 0.06 eV (3.3%), where the percentages are of those energies' mean size. This face is as it was cut. A real clean Ir(100) takes on a denser, nearly hexagonal top layer, which many adsorbates undo, and which wasn't calculated.", "method": "Plane-wave PAW DFT in our DFT code. rev-vdW-DF2 made the structures and vibrations, from starts that learned potentials proposed, and r²SCAN+rVV10, optB88-vdW and RPBE are single points on those structures. optB88-vdW is close kin to rev-vdW-DF2, so their agreement shows little, and RPBE has no dispersion, so it binds large fragments too weakly. A star marks what is adsorbed. Each fragment is alone in its cell on a clean face, where a film that grows is crowded and rough. Energies are electronic, with no zero-point energy unless they say so. The slab is Ir125, with its lowest 75 atoms held, in a cell of 1.86 nm² by 27.5 Å, with a dipole correction. Its k-mesh is 2×2 shifted for structures and 3×3 shifted for energies, which are extrapolated from a Gaussian smearing of 0.2 eV. Each energy had a search for lower electronic states. rev-vdW-DF2's also tested for a magnet, and the other methods have spin only where it found one. Wavenumbers are with the slab held still, so by the reduced mass the stretch of a bond to one of its atoms is too low, by up to about half where that atom is much the lighter. Reactants and products are each at their lowest found, and apart, from runs that aren't among those timed here. For a metal complex that any cycle doses, a whole silane, H2, O2, O3 and N2O, that is only among the forms in which it lands from the gas. Atoms count as bonded within 1.22 times the sum of their covalent radii plus 0.1 Å, and hollows of different stacking aren't told apart.", "search": "The learned potential PET-MAD began 64 scans, and refined the lowest. Another learned potential climbed from 32 copies of the lowest tops. DFT tried 4 of the lowest paths, and a lower one may exist. Moves between sites and conformers are taken to be faster than the step. One calculator jumped between all these structures, which is the likely cause of any warning on its trajectory's energy.", "known_errors": ["Against 15 barriers of small molecules on Ru, Rh, Ir and NiAl, derived from measurements (three are those of functionals that match molecular beams, one of them RPBE), the mean absolute error was 0.41 eV (46% of the mean size) in rev-vdW-DF2, 0.50 (55%) in r²SCAN+rVV10, 0.35 (39%) in optB88-vdW and 0.16 (18%) in RPBE. On average rev-vdW-DF2 put the 7 from the gas 0.56 eV (77%) too low, the 5 splittings on the surface 0.29 eV (31%) too low and the 3 recombinations 0.28 eV (22%) too high. In rev-vdW-DF2, 29 differences between them of over 0.2 eV (0.87 on average) were 58% off, and 86% had the right sign. So rev-vdW-DF2 missed our pass mark (0.2 eV and 25%, with differences under 50% off and 85% right in sign). RPBE met it. Trends between faces are barely tested. No measured case had a halogen, a precursor or a large ligand, or was on Mo or a silicide.", "In all 26 whole reactions that were checked against tabulated enthalpies (of metal halides, carbonyls and RuO₄), all four methods put the way from the gaseous precursor to the film too far uphill, by a mean 1.6 to 1.9 eV a molecule (47% to 57% of the mean size). Their spread doesn't show this error, and how it's shared among the steps is unknown.", "A random 162 steps were searched again on PET-MAD alone, about three times as hard and from another seed. In rev-vdW-DF2 its top was over 0.1 eV lower (about 14% of a typical barrier) in 24, and that much higher in 11. Only 10 of the lower ones were converged saddles that lead to the products, and those were at most 0.5 eV lower.", "As a test of the program alone, VASP made r²SCAN+rVV10 single points on the same structures for 1099 steps of smaller fragments without spin. Its barriers differed from our DFT code's by a mean 0.004 eV (0.6% of their mean size), and by at most 0.03."], "outcome": "On the lowest proposed path DFT couldn't converge this step's saddle, so the barrier is only an estimate, which may be too high or too low. The top is no stationary point: DFT relaxed it with its reacting coordinates held where PET-MAD's path was highest, and with springs on any other bond within the adsorbate that was about to part. Its distances from the slab were held too, as a first relaxation slid away from that point or was otherwise unsound. ", "reaction_energy_eV": {"rev-vdW-DF2": -3.36, "r²SCAN+rVV10": -3.7, "optB88-vdW": -3.27, "RPBE": -2.59, "range": "1.11 eV, 34% of their mean size (0.43 eV without RPBE)", "signs": "agree"}, "in_rev-vdW-DF2": {"apart": {"Ir(C2H4)2(Cp)*": "C to 1 Ir (×5)", "O*": "O to 2 Ir", "Ir(C2H4)2*": "Ir to 4 Ir; C to 1 Ir (×2)", "cyclo[CH(O)CHCHCHCH]*": "O to 2 Ir; C to 1 Ir (×4)"}, "at_the_top": {"bonds_to_the_slab_Å": {"C14–Ir(s)": [2.14], "C16–Ir(s)": [2.13], "C18–Ir(s)": [2.13], "C20–Ir(s)": [2.23], "C22–Ir(s)": [2.31], "O24–Ir(s)": [1.93, 1.93]}, "own_bonds_Å": {"Ir1–C2": 2.1, "Ir1–C5": 2.09, "C2–C5": 1.44, "Ir1–C8": 2.08, "Ir1–C11": 2.08, "C8–C11": 1.44, "C14–C16": 1.5, "C16–C18": 1.51, "C18–C20": 1.48, "Ir1–C22": 2.21, "C14–C22": 1.5, "C20–C22": 1.48}, "bader_charge_e": -0.65, "bader_charges_e": {"Ir1": 0.52, "C2": -0.05, "C5": -0.06, "C8": -0.07, "C11": -0.1, "C14": -0.16, "C16": -0.11, "C18": -0.12, "C20": -0.16, "C22": -0.26, "O24": -0.78}, "work_function_eV": {"clean": 5.81, "with_it": 4.51}, "d_band_centre_of_the_bonded_atoms_when_clean_eV": -2.03, "largest_move_of_a_slab_atom_Å": 0.15, "wavenumbers_cm-1": "23i 21 38 53 70 88 108 152 159 179 195 239 243 348 399 427 439 457 474 509 513 523 542 599 711 727 744 768 783 791 802 808 818 852 857 876 882 883 899 921 960 977 996 1003 1011 1017 1155 1163 1173 1175 1176 1194 1217 1265 1274 1421 1426 1464 1475 2983 2983 2987 2990 2996 2997 3002 3020 3058 3069 3077 3088 3089", "structure_Å": "Ir1 0.00 0.00 4.27; C2 1.73 0.23 5.44; H3 1.52 0.31 6.51; H4 2.37 1.03 5.05; C5 1.72 -1.06 4.81; H6 1.51 -1.95 5.40; H7 2.37 -1.25 3.95; C8 -0.93 -0.71 5.98; H9 -0.26 -1.19 6.70; H10 -1.81 -1.31 5.73; C11 -1.01 0.73 5.94; H12 -1.94 1.20 5.59; H13 -0.43 1.34 6.64; C14 -0.30 1.26 2.03; H15 0.06 2.14 2.59; C16 -1.78 0.95 2.01; H17 -2.43 1.54 2.67; C18 -1.92 -0.55 2.04; H19 -2.71 -0.99 2.65; C20 -0.56 -1.14 2.08; H21 -0.39 -2.17 2.42; C22 0.43 -0.04 2.10; H23 1.52 -0.14 2.17; O24 -0.96 -3.90 1.38; Ir(s) 0.40 1.63 0.04; Ir(s) -2.31 1.58 0.04; Ir(s) -2.35 -1.09 0.02; Ir(s) 0.43 -1.15 0.08; Ir(s) 0.49 -3.90 0.11; Ir(s) -2.41 -3.89 0.12"}}, "notes": ["Ir(C2H4)2(Cp)* is taken as it lands from the gas, with no full bond from its Ir to the slab. A form with one may be much lower, and may be the one in which it lands on another face.", "Whatever has over nine atoms other than H is in a wider cell than the rest. Each energy is taken against its own cell's clean slab."], "doubts": ["Some of these results are doubtful; see the notes after them."], "notes_on_the_results": {"doubts": ["Ir(C2H4)2* is 0.21 eV higher in rev-vdW-DF2 in the lowest pose found with no bond past the usual limit.", "The minimum just before the top, with the reactants side by side, lies 0.13 eV below them apart, so the barrier from there is that much higher."]}, "run_times": ["a search for a fragment's poses with the learned potential PET-MAD (148 atoms): 1,253 s on 16 vCPUs (AMD EPYC).", "a search for a step's saddles with the learned potential PET-MAD (149 atoms): 6,687 s on 16 vCPUs (AMD EPYC).", "rev-vdW-DF2 search for a saddle and its ends in our DFT code, with the learned potential PET-MAD choosing the steps (149 atoms): 26,882 s on 16 vCPUs (Intel Xeon).", "rev-vdW-DF2 relaxation of a slab in our DFT code (125 atoms): 186 s on 16 vCPUs (Intel Xeon).", "a run of our DFT code that needed more memory, 2 runs (125 to 149 atoms): 203 to 365 s each on 16 vCPUs (AMD EPYC, Intel Xeon).", "rev-vdW-DF2 single point on a slab in our DFT code, with a search for lower electronic states, 2 runs (125 to 149 atoms): 585 to 1,316 s each on 32 vCPUs (AMD EPYC, Intel Xeon).", "r²SCAN+rVV10 single point on a slab in our DFT code, with a search for lower electronic states, 2 runs (125 to 149 atoms): 524 to 544 s each on 16 vCPUs (AMD EPYC, Intel Xeon).", "optB88-vdW single point on a slab in our DFT code, with a search for lower electronic states, 2 runs (125 to 149 atoms): 178 to 201 s each on 16 vCPUs (AMD EPYC).", "RPBE single point on a slab in our DFT code, with a search for lower electronic states, 2 runs (125 to 149 atoms): 165 to 338 s each on 16 vCPUs (AMD EPYC, Intel Xeon).", "rev-vdW-DF2 single point on a slab in our DFT code, with a search for lower electronic states (125 atoms): 92 s on 16 vCPUs (AMD EPYC).", "searches for saddles and their ends with a learned potential, and not DFT (149 atoms): 37 s on one shared H100.", "rev-vdW-DF2 relaxation of a held top in our DFT code, with the learned potential PET-MAD choosing the steps (149 atoms): 189 s on 16 vCPUs (AMD EPYC).", "rev-vdW-DF2 force constants of an adsorbate by finite differences in our DFT code, 4 runs (149 atoms): 1,659 to 3,551 s each on 16 vCPUs (AMD EPYC, Intel Xeon)."]}